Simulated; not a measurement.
{"formula": "Sc2ZrCu3", "space_group": "P4/mmm", "property": "plasma frequency and Fermi velocity", "method": {"name": "r²SCAN", "program": "The DFT code and BoltzTraP2 26.3.1", "known_error": "In our tests on 28 metals, its plasma frequencies missed the measured ones by 13% in the median and were mostly too high, most of all in the magnets Fe and FeSn, at 1.7 and 2.6 times the measured."}, "notes": ["BoltzTraP2 interpolated the bands from 693 irreducible k-points. The sums over the Fermi surface are at 300 K, without spin–orbit coupling. The plasma frequency is Drude's, unscreened. All electrons are taken to have one mean free path λ, which isn't calculated. Correlations that make electrons heavier are left out.", "These are the figures of the magnetic order that is given, and can change much with that order.", "The remaining notes are on the crystal's structure and ground state.", "r²SCAN can give a metal moments that are too large, or that the real one lacks, and can choose the wrong order."], "caution": "The crystal's structure or ground state is in some doubt; see the notes after the results.", "values": {"plasma_frequency_eV": 3.93, "rms_fermi_velocity_1e5_m_per_s": 4.0, "resistivity_times_mean_free_path_1e-16_ohm_m2": 13.6, "lowest_plasma_frequency_eV": 2.86, "highest_plasma_frequency_eV": 4.37, "resistivity_times_mean_free_path_along_best_axis_1e-16_ohm_m2": 11.2, "resistivity_times_mean_free_path_along_worst_axis_1e-16_ohm_m2": 23.9}, "structure": {"cell": {"a": 3.229, "c": 9.819}, "sites": [["Sc", "2g", 0, 0, 0.3353], ["Zr", "1a", 0, 0, 0], ["Cu", "1d", 0.5, 0.5, 0.5], ["Cu", "2h", 0.5, 0.5, 0.1719]], "relaxed_in": "r²SCAN", "starting_structure": "a calculated one from the Alexandria database"}, "ground_state": {"method": "r²SCAN", "program": "dft", "energy_above_hull_meV_per_atom": 23, "magnetic_order": "antiferromagnetic", "kind_of_order_is_decided_in_this_method": false}, "notes_on_the_results": {"notes": ["The plasma frequency is 4.37 eV in the ab plane and 2.86 along c, with a root mean square of 3.93. On their own k-mesh, these sums have 0.63 states per eV and atom at the Fermi level.", "The resistivity times λ is 11.2 × 10⁻¹⁶ Ω m² in the ab plane and 23.9 along c, with a harmonic mean of 13.6.", "The remaining notes are on the crystal's structure and ground state.", "The magnetic order is undecided, since the lowest states are too close to rank with confidence."]}, "run_times": {"this_property": ["r²SCAN single point with band energies, 8 runs (12 atoms, 484 k-points, spin-polarised): from 22 s (bands at 56 k-points) to 55 s (bands at 320 k-points) on 16 vCPUs (AMD EPYC), summing to 4.7 min.", "BoltzTraP2, band interpolation and Boltzmann transport, 4 runs (12 atoms, 22 bands): from 7 s (126 irreducible k-points) to 15 s (693 irreducible k-points) on 4 vCPUs (AMD EPYC), summing to 38 s.", "Together these used 78 vCPU-minutes."]}}